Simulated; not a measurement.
{"formula": "NH4SmHP3O10", "space_group": "P-1", "property": "relaxed structure and formation energy", "method": {"name": "r²SCAN+rVV10", "program": "our DFT code", "known_error": "On layered crystals in our tests, it missed measured formation enthalpies by 0.08 eV per atom and volumes by 1.9% on average. Its competing phases and elements may have used any of our builds. Put on one zero, their energies agreed within 0.13 meV per atom in nine of ten, but about one magnetic run in fifty ended in another state."}, "notes": ["The hull is built from a list of measured and predicted phases of these elements, in the same method. Most of those were relaxed by a learned potential and then loosely by DFT, which in a few left the potential's cell as it was.", "The formation energy leaves out zero-point energy, which matters with so much hydrogen, and in our tests those of compounds rich in N–H bonds lay 0.06 to 0.19 eV per atom below their measured enthalpies.", "A label such as H1 counts that element's sites, in the structure's order.", "Our list of phases has no other structure of this formula, so none was compared.", "Sm is calculated as trivalent, with its 4f electrons held in the core, so their moment and levels are left out. Its PAW file is pslibrary's, regenerated with an added f projector that was set by agreement with VASP.", "Holding 4f in the core leaves false steps in formation energy from one lanthanide to the next. In our tests against measurement, and relative to La₂O₃, the sesquioxides in plain r²SCAN are bound too weakly by 0.4 eV for each Pr, 0.25 for Nd and 0.1 for Sm, and too strongly by up to 0.1 for Tb to Er and 0.2 for Tm. Gd's and Lu's, with 4f in the valence, are 0.15 and 0.2 too weak on that scale. The steps are smaller in alloys. The energy above the hull mostly cancels these steps. A frozen 4f shell overstates the lanthanides' contraction. In our r²SCAN tests against measured cells, insulators' volumes were typically 2% too large with Pr or Nd and 1 to 2% too small with Dy to Tm, against 0.5% too large with Y, La or Lu. Sm's empty 4f level may really lie below the conduction band, and narrow the gap.", "The gap in r²SCAN+rVV10 is usually too narrow, unless a real 4f level lies inside it."], "structure": {"cell": {"a": 6.961, "b": 7.674, "c": 8.558, "alpha": 73.13, "beta": 73.71, "gamma": 82.53}, "sites": [["N", "2i", 0.1982, 0.2159, 0.0295], ["H", "2i", 0.106, 0.2478, 0.9499], ["H", "2i", 0.1486, 0.1047, 0.1274], ["H", "2i", 0.1955, 0.321, 0.0818], ["H", "2i", 0.3101, 0.6948, 0.0787], ["H", "2i", 0.3439, 0.194, 0.9609], ["Sm", "2i", 0.2283, 0.1308, 0.5072], ["P", "2i", 0.145, 0.5347, 0.6401], ["P", "2i", 0.3275, 0.806, 0.3416], ["P", "2i", 0.3278, 0.7266, 0.8139], ["O", "2i", 0.0436, 0.3486, 0.3358], ["O", "2i", 0.1331, 0.9265, 0.3698], ["O", "2i", 0.13, 0.3333, 0.6783], ["O", "2i", 0.1978, 0.8915, 0.7556], ["O", "2i", 0.2514, 0.6405, 0.0087], ["O", "2i", 0.2759, 0.5982, 0.4493], ["O", "2i", 0.2827, 0.5602, 0.7508], ["O", "2i", 0.4121, 0.7986, 0.1625], ["O", "2i", 0.4503, 0.2535, 0.2411], ["O", "2i", 0.4644, 0.8669, 0.4246]], "relaxed_in": "r²SCAN+rVV10", "before_relaxation": {"source": "a measured one from the Crystallography Open Database", "space_group": "P-1", "cell": {"a": 6.978, "b": 7.758, "c": 8.623, "alpha": 73.65, "beta": 74.04, "gamma": 82.47}, "sites": [["N", "2i", 0.198, 0.2118, 0.0323], ["H", "2i", 0.1308, 0.2239, 0.9461], ["H", "2i", 0.1442, 0.1157, 0.1265], ["H", "2i", 0.1789, 0.3222, 0.0657], ["H", "2i", 0.3049, 0.6952, 0.0533], ["H", "2i", 0.3381, 0.1855, 0.9908], ["Sm", "2i", 0.2265, 0.1323, 0.5097], ["P", "2i", 0.1504, 0.5376, 0.6355], ["P", "2i", 0.329, 0.8, 0.3412], ["P", "2i", 0.33, 0.7277, 0.8151], ["O", "2i", 0.039, 0.356, 0.34], ["O", "2i", 0.131, 0.921, 0.367], ["O", "2i", 0.143, 0.345, 0.669], ["O", "2i", 0.202, 0.892, 0.76], ["O", "2i", 0.261, 0.648, 0.004], ["O", "2i", 0.282, 0.601, 0.454], ["O", "2i", 0.283, 0.559, 0.744], ["O", "2i", 0.405, 0.799, 0.167], ["O", "2i", 0.444, 0.261, 0.246], ["O", "2i", 0.46, 0.867, 0.417]]}}, "values": {"formation_energy_eV_per_atom": -2.103, "energy_above_hull_meV_per_atom": 0, "band_gap_eV": 6.2, "gap_is_direct": false, "least_direct_gap_eV": 6.33, "density_g_per_cm3": 3.35, "volume_Å3_per_atom": 10.48, "magnetic_order_without_4f_moments": "none", "dimensions_of_bonding": 2, "is_polar": false, "nearest_neighbours_Å": {"H–O": 1.01, "N–H": 1.02, "P–O": 1.49, "Sm–O": 2.35}, "neighbours": {"N": "4 H (2 at 1.02, 1 at 1.03 and 1 at 1.04 Å)", "H1, H2 and H3": "1 N at 1.02 to 1.03 Å, facing 1 O at 2.11 to 2.19 Å (N–H···O 130 to 154°)", "H4": "1 O at 1.01 Å, facing 1 O at 1.55 Å (O–H···O 172°)", "H5": "1 N at 1.04 Å, facing 1 O at 1.73 Å (N–H···O 169°)", "Sm": "8 O at 2.35 to 2.57 Å", "P1, P2 and P3": "4 O at 1.49 to 1.62 Å", "O1, O3, O4 and O9": "1 P at 1.49 to 1.50 Å and 1 Sm at 2.35 to 2.38 Å", "O2 and O10": "1 P at 1.52 to 1.54 Å and 2 Sm at 2.37 to 2.57 Å", "O5": "1 H at 1.01 Å and 1 P at 1.57 Å", "O6 and O7": "2 P at 1.59 to 1.62 Å (126 to 136° apart)", "O8": "1 P at 1.50 Å"}, "lowest_mixture_of_other_formulas": [{"formula": "(NH4)4P4O12", "space_group": "Cmce", "share_of_atoms": 0.36, "formation_energy_eV_per_atom": -1.334, "structure_is_from": "the Materials Project"}, {"formula": "SmP3O9", "space_group": "C222_1", "share_of_atoms": 0.26, "formation_energy_eV_per_atom": -2.76, "structure_is_from": "the Materials Project"}, {"formula": "NH4(H3PO4)(H2PO4)", "space_group": "P2_1/c", "share_of_atoms": 0.2, "formation_energy_eV_per_atom": -1.438, "structure_is_from": "the Materials Project"}, {"formula": "SmPO4", "space_group": "P2_1/c", "share_of_atoms": 0.18, "formation_energy_eV_per_atom": -3.333, "structure_is_from": "the Materials Project"}], "energy_above_that_mixture_meV_per_atom": -17}, "measured": ["Measured at an unlisted temperature: a = 6.978 Å, b = 7.758 Å, c = 8.623 Å, α = 73.65°, β = 74.04° and γ = 82.47° (Zouari et al., International Journal of Inorganic Materials 2, 379, 2000; COD 1532446). The relaxed volume is 2.5% smaller. In the measured cell, the relaxed fractional coordinates put every atom but H within 0.13 Å of its measured place, and every H within 0.25 Å. A measured place of H is often rough, above all where it was found with X-rays, which hardly see H and put it too near the atom that it is bonded to. One P atom's 4 nearest O in the measured crystal lie at a mean of 1.50 Å, and in the relaxed one the same atoms lie at a mean of 1.54 Å. Either the calculation or the measurement may be at fault, since published coordinates are often much less sure than the cell.", "Measured: volume 10.75 Å³/atom (diffraction)."], "notes_on_the_results": {"notes": ["DFT reaches this structure both by itself and after a learned potential has taken the relaxation's first steps. No distortion of lower symmetry was looked for, except any that an order of spins or orbitals brings, so the crystal may be unstable against one.", "Through its 8 O, Sm shares edges with 2 Sm and 1 P, and corners with 6 P. Through its 4 O, P1 shares corners with 2 Sm and 2 P (P–O–P 126 to 136°). Through its 4 O, P2 shares an edge with 1 Sm, and corners with 2 Sm and 1 P (P–O–P 126°). Through its 4 O, P3 shares corners with 2 Sm and 1 P (P–O–P 136°). That count leaves out N.", "The strongest bonds, judged by their lengths, form layers and separate NH₄ groups, and the shortest contact between those is H–O at 1.55 Å. That joins two of one kind of part, and not parts of different kinds. Between atoms other than H it is O–O at 2.56 Å.", "The formation energy is relative to N₂ molecules, H₂ molecules, rhombohedral Sm, black P (measured enthalpies usually start from red P or else from white P, which lies higher) and O₂ molecules.", "The relaxed crystal is itself among the listed phases, one from the Materials Project, and the Materials Project or the COD lists a sample in its space group.", "No moments survive from a start with parallel spins.", "The band gap is indirect, from the zone-boundary point k = (0, 0, 0.5) to Γ. The least direct gap lies at Γ. Here k is in the reciprocal axes of the conventional cell."]}, "run_times": {"relaxation_and_ground_state": ["The learned potential PET-OMat, first guess at the structure, which DFT may not use (40 atoms): 12 s on 4 vCPUs (Intel Xeon).", "Our DFT code, r²SCAN+rVV10 single point, 2 runs (40 atoms, 24 k-points, spin-polarised): 14 to 16 s each on 16 vCPUs (AMD EPYC).", "Our DFT code, r²SCAN+rVV10 relaxation, 4 runs (40 atoms): from 13 s (18 k-points, 6 steps) to 29 s (24 k-points, 13 steps) on 16 vCPUs (AMD EPYC), summing to 85 s.", "Our DFT code, r²SCAN+rVV10 single point with band energies, 3 runs (40 atoms, 24 k-points): from 8 s (bands at 15 k-points) to 25 s (bands at 104 k-points) on 16 vCPUs (AMD EPYC), summing to 43 s.", "Together these used 43 vCPU-minutes."]}}